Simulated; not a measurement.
{"formula": "Cu1.75P0.25O", "space_group": "Pn-3m", "property": "random alloy", "of": {"alloy": "(Cu1-xPx)2O", "x": 0.125}, "method": {"name": "r²SCAN on a special quasirandom cell of 60 atoms, at 0 K and without the entropy of mixing; the gap is HSE06's without spin–orbit coupling, from that cell's highest filled level to its lowest empty one", "program": "The DFT code, and icet 4.0 for the arrangement", "known_error": "In our tests on 80 compounds of Cu or Ag, HSE06 missed the measured gap by 0.35 eV on average, and was usually too narrow."}, "notes": ["The gap is that of one small arrangement, whose outermost levels may lie on a few atoms, so it can differ in a larger cell.", "Neither end member was found to have moments, and the cell was calculated without spin.", "The distances are means over each shared site's 2 nearest atoms in the structure that is given, and leave out any bond that the cell has formed since.", "The formation energy is relative to fcc Cu, black P (measured enthalpies usually start from red P or else from white P, which lies higher) and O₂ molecules.", "r²SCAN binds monovalent Cu in oxides too weakly against divalent Cu and the metal, by about 0.1 eV for each Cu atom in our test against measurement. So it makes Cu₂O unstable against CuO and Cu, though the real one is stable."], "caution": "Some of these results are doubtful; see the notes after them.", "structure": {"origin_choice": 2, "cell": {"a": 4.242}, "sites": [[{"Cu": 0.875, "P": 0.125}, "4b", 0, 0, 0], ["O", "2a", 0.25, 0.25, 0.25]], "relaxed_in": "r²SCAN", "starting_structure": "one between the relaxed Cu2O and P2O, both begun in the structure of Cu2O, which is a measured one from the Crystallography Open Database"}, "values": {"band_gap_eV": 0.28, "mixing_energy_meV_per_atom": -63.5, "interaction_parameter_eV_per_shared_site": -0.871, "formation_energy_eV_per_atom": -0.445, "density_g_per_cm3": 5.89, "volume_Å3_per_atom": 12.69, "volume_above_vegards_law_percent": -1.7, "mean_lengths_of_the_given_structures_bonds_Å": {"Cu–O": 1.91, "P–O": 2.03}}, "ground_state": {"method": "r²SCAN", "program": "dft", "energy_above_hull_meV_per_atom": 458}, "notes_on_the_results": {"notes": ["The cell didn't keep the structure that is given, since its atoms moved up to 1.4 Å from their sites, so its values are those of a distorted form.", "By a learned potential, P2O would distort in this structure and gain 894 meV per atom. Its energy and volume leave that out, while the alloy's cell was free to distort, so the mixing energy may be too low, and the departure from Vegard's law may be the distortion's.", "Among measured and predicted phases the hull is of Cu3(PO4)2 (P-1) and Cu, and lies 521 meV per atom below the end members in this structure, from which the mixing energy is taken.", "The structure is the supercell's average, in Cu2O's symmetry, and the atoms lie up to 1.43 Å from its sites. A learned potential took the relaxation's first steps, and DFT finished it."]}, "run_times": {"this_property": ["r²SCAN single point, 3 runs (6 atoms): from 3 s (432 k-points) to 4 s (108 k-points, spin-polarised) on 4 vCPUs (AMD EPYC), summing to 10 s.", "r²SCAN relaxation (6 atoms, 256 k-points, 5 steps): 7 s on 4 vCPUs (AMD EPYC).", "r²SCAN single point with band energies, 2 runs (6 atoms, 250 k-points): 6 s (bands at 2 k-points) and 8 s (bands at 78 k-points) on 4 vCPUs (AMD EPYC).", "The learned potential PET-MAD, first guess at the structure, which DFT may not use (6 atoms): 15 s on 4 vCPUs (AMD EPYC).", "r²SCAN single point, 5 runs (6 atoms): from 4 s (108 k-points, spin-polarised) to 6 s (500 k-points, spin-polarised, light settings) on 4 vCPUs (AMD EPYC), summing to 26 s.", "r²SCAN single point (60 atoms, 140 k-points): 3.4 min on 16 vCPUs (AMD EPYC).", "r²SCAN relaxation, 3 runs (6 atoms): from 6 s (256 k-points, 2 steps) to 9 s (500 k-points, 8 steps) on 4 vCPUs (AMD EPYC), summing to 23 s.", "r²SCAN relaxation (60 atoms, 60 k-points, 7 steps): 4.8 min on 16 vCPUs (AMD EPYC).", "r²SCAN single point with band energies (6 atoms, 500 k-points, bands at 118 k-points): 6 s on 4 vCPUs (AMD EPYC).", "r²SCAN single point with band energies, 3 runs (60 atoms, 36 k-points): from 1.8 min (bands at 15 k-points) to 4.2 min (bands at 126 k-points) on 16 vCPUs (AMD EPYC), summing to 8.3 min.", "The learned potential PET-MAD, relaxations of the shaken end members, with the choice of their supercell (60 atoms): 3.4 min on 4 vCPUs (AMD EPYC).", "icet and the learned potential PET-MAD, search for a special quasirandom structure, and its relaxation to start DFT from (60 atoms): 84 s on 4 vCPUs (Intel Xeon).", "r²SCAN relaxation, unconverged (60 atoms, 60 k-points, 6 steps): 6.0 min on 16 vCPUs (AMD EPYC).", "HSE06 single point with band energies, 5 runs (60 atoms, 8 k-points): from 2.6 min (bands at 4 k-points) to 5.0 min (bands at 15 k-points) on 32 vCPUs (AMD EPYC), summing to 21 min.", "HSE06 single point (60 atoms, 8 k-points): 77 s on 32 vCPUs (AMD EPYC).", "Together these used 18 vCPU-hours.", "Its runs, timed or not, include those on its pure end members."]}}